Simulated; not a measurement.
{"formula": "GeTa2O6", "space_group": "Cc", "property": "point defect", "of": {"defect": "Ga on Ge's site"}, "method": {"name": "HSE06 supercell at one k-point, with the atoms held where r²SCAN left them after a search in PBEsol, and corrected for its size", "program": "VASP 6.6.1, with our DFT code for the band gap and the permittivities, and pydefect 0.10.1 for the correction"}, "notes": ["Charges from +1 to −1 were calculated, in a supercell of 72 atoms whose images lie 10.4 Å apart. There, at one mean-value k-point, away from Γ, VASP relaxed eight defect structures with PBEsol, and then, with r²SCAN, the best at each charge that the defect held. A relaxation stops, often at its first step in the second functional, once it is predicted to gain under 4 meV more in the first or 8 meV in the second, and that gain is counted. One that runs out of steps may have up to 50 meV left. The size correction (after Kumagai and Oba) uses a static permittivity of 20 to 45 by axis.", "Only the nearest neighbours are listed, so longer bonds may be left out.", "In such a compound of Ta, HSE06's gap may be too wide as well as too narrow, and the levels' depths err with it.", "The remaining notes are on the crystal's structure and ground state.", "The gap in r²SCAN is typically 20 to 30% too narrow, by our tests."], "structure": {"cell": {"a": 16.9, "b": 4.856, "c": 5.547, "beta": 90.03}, "sites": [["Ge", "4a", 0, 0.1912, 0], ["Ta", "4a", 0.1637, 0.2474, 0.3718], ["Ta", "4a", 0.3268, 0.2544, 0.0341], ["O", "4a", 0.0618, 0.0775, 0.2991], ["O", "4a", 0.1348, 0.4578, 0.6354], ["O", "4a", 0.2103, 0.0627, 0.0495], ["O", "4a", 0.2738, 0.436, 0.3448], ["O", "4a", 0.3502, 0.044, 0.7607], ["O", "4a", 0.4235, 0.4244, 0.0804]], "relaxed_in": "r²SCAN", "starting_structure": "a guess, made by putting other elements into another crystal's structure, and relaxing or resizing it with learned potentials"}, "values": {"host_band_gap_eV": 3.3, "stable_charges": [1, -1], "further_charges_may_be_stable": true, "transition_levels": [{"charges": "+1/-1", "above_valence_band_eV": 1.77, "below_conduction_band_eV": 1.53}]}, "ground_state": {"method": "r²SCAN", "program": "our DFT code", "energy_above_hull_meV_per_atom": 18, "magnetic_order": "none"}, "notes_on_the_results": {"notes": ["VASP then ran HSE06 on three of the defect's structures and on the perfect cell, with the atoms held. Those are the states that were stable in r²SCAN or might become so, and the hybrid hasn't tested any other charge. The valence-band top is the perfect cell's highest level, moved by r²SCAN's step from its k-point to the true top, and the gap of 3.3 eV is HSE06's by our DFT code. These values leave out spin–orbit coupling, which narrows the ground state's gap by 0.05 eV.", "As the Fermi level rises through the gap, the defect's charge goes from +1 to −1. (+1/−1) lies 1.77 eV above the valence-band top and 1.53 eV below the conduction-band bottom. It takes more than one electron at once, but there the charge 0 lies 0.01 eV higher, so near that a negative U isn't shown.", "Counting from the valence-band top, the study from r²SCAN's energies, in the same gap, has (+1/0) at 1.59 eV; (0/−1) at 1.73 eV.", "At a charge of −1, it has 4 O at 2.17 to 2.50 Å, where Ge had 3 O at 1.88 to 2.04 Å, and lies 0.4 Å off the site. At a charge of +1, it has 4 O at 1.78 to 2.12 Å, where Ge had 3 O at 1.88 to 2.04 Å, and lies 0.6 Å off the site."], "on_the_method": {"known_error": "Twenty donors' levels were 0.13 eV from measured ones on average, but the eight deeper than 0.1 eV were 0.3 off and the worst 1.2."}}, "run_times": {"this_property": ["Our DFT code, r²SCAN single point (18 atoms, 36 k-points): 17 s on 4 vCPUs (Intel Xeon).", "Our DFT code, HSE06 single point with band energies (18 atoms, 36 k-points, bands at 3 k-points): 93 s on 16 vCPUs (Intel Xeon).", "Our DFT code, r²SCAN single point with band energies (18 atoms, 100 k-points, bands at 4 k-points): 64 s on 4 vCPUs (Intel Xeon).", "Our DFT code, r²SCAN DFPT Γ-point phonons, permittivity and Born charges with their ground state (18 atoms, 72 k-points, further k-points of its own for the field's response): 71 s on 16 vCPUs (AMD EPYC).", "pydefect, finite-size charge corrections, 9 runs: 2 to 3 s each on 4 vCPUs, summing to 20 s.", "Its runs, timed or not, include those on the perfect crystal, and the semilocal search for the defect's structures."]}}